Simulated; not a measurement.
{"material": "Fm-3m LaH₂(110) on Pm-3m LaMg(110)", "family": "joints between two conductors", "design": {"substrate": "LaMg", "film": "LaH2", "fit": 1}, "method": "One abrupt interface between two stoichiometric slabs in vacuum, at 0 K, with the film strained to the substrate. Indices are on the axes of each space group's standard setting. Each crystal was relaxed beforehand in r²SCAN+rVV10 in VASP. The learned potential PET-MAD ranked its faces and endings, and with D3 chose the arrangement, and but for magnetic metals and some other magnets set the film's thinning and inner displacements and each slab's far face, which DFT holds as they are. r²SCAN+rVV10 in our DFT code (PAW, 480 eV, dipole correction) relaxed up to 6 Å on each side of the interface, and the same atoms of each slab alone, for up to three pairs of endings. The values are those of the pair with the highest work of separation less the cost of its two cuts, which is the potential's less what the bare slabs gain in DFT.", "check_against_measurements": {"summary": "The works were compared with published values for 30 pairs. The 6 pairs of solid elements, whose values rest on estimated surface energies, were 0.27 J/m² off (root mean square), but the 24 of a metal on a carbide, nitride or boride, mostly measured as liquid drops and then raised by 28% (the median by which the solid metals' calculated surface energies exceed their liquids' measured surface tensions), were 1.3 J/m² too high on average, and their differences hardly beat predicting none (1.15 against 1.26 J/m²). The work functions of 41 faces, nearly all of elements, were 0.31 eV off, and 0.11 eV too low on average. Works between other compounds, and the distance, are unchecked. About a fifth of the library was added after this comparison: most of its magnets, ordered alloys and semimetals, every crystal of over 24 atoms, and those with Pr, Nd or a noble gas.", "properties": {"work of separation": {"bar": "missed, with an error in a change of 1.18 J/m², against a bar of 0.45 and 1.44 for predicting no change", "least_change_taken_as_resolved": "1.45 J/m²"}, "contact potential": {"bar": "missed, with an error in a change of 0.41 eV, against a bar of 0.30 and 0.82 for predicting no change", "least_change_taken_as_resolved": "0.45 eV"}}}, "warnings": ["Nothing tests how far the two crystals would react in time, or whether this interface could be grown. Other faces, endings or oxygen contents can give very different values."], "caution": "Some of these results are doubtful; see the notes after them.", "substrate": {"formula": "LaMg", "space_group": "Pm-3m", "lattice_lengths_A": [3.963, 3.963, 3.963], "face": "(110)", "cells_in_the_ending": 1, "outer_planes_before_relaxing": "LaMg, LaMg at 2.8 Å", "on_the_relaxed_bare_face": "each element's outermost atom lies at a depth of 0.0 Å for Mg and 0.0 Å for La", "bare_work_function_eV": 3.33}, "film": {"formula": "LaH2", "space_group": "Fm-3m", "lattice_lengths_A": [5.651, 5.651, 5.651], "face": "(110)", "cells_in_the_ending": 1, "outer_planes_before_relaxing": "LaH₂, LaH₂ at 2.0 Å", "on_the_relaxed_bare_face": "each element's outermost atom lies at a depth of 0.0 Å for H and 0.2 Å for La", "note": "The lattice lengths are the unstrained crystal's, and the bare levels the strained film's.", "bare_work_function_eV": 1.72}, "fit": "2 cells of LaH₂(110) on 2 of LaMg(110), with [1-12] along [1-11], in 44.4 Å² and 56 atoms; the film is strained by −0.8% and −0.8% in the plane and +0.5% along its normal", "values": {"work_of_separation_J_per_m2": 1.5, "shortest_distance_across_A": 2.43, "contact_potential_eV": -1.61}, "standard_errors": {}, "definitions": {"work_of_separation_J_per_m2": "The energy to part the interface into two relaxed slabs, with the film still strained.", "shortest_distance_across_A": "The shortest distance between an atom of the substrate and one of the film.", "contact_potential_eV": "The film's work function less the substrate's, on the bare faces that join."}, "search": ["the learned potential PET-MAD, with D3's dispersion, relaxed 32 placings, and has a work of separation of 1.63 J/m² for this one", "LaMg ends, before relaxing and in one cell of its face, in LaMg, LaMg at 2.8 Å", "LaH₂ ends, before relaxing and in one cell of its face, in LaH₂, LaH₂ at 2.0 Å"], "other_endings": [], "bonding": "shortest distance across 2.43 Å (H–La, the film's atom first); contacts within 1.17 times their covalent radii and 0.7 Å of both atoms' shortest: H–La 9.0 per nm² at 2.43–2.44 Å, La–Mg 4.5 per nm² at 3.29 Å", "structure": {"cell_A": [[3.963, 5.605, 0.0], [-3.963, 5.605, 0.0], [0.0, 0.0, 38.4]], "symbols": "La Mg La Mg La Mg La Mg La Mg La Mg La Mg La Mg La Mg La Mg La H H La H H La H H La H H La H H La H H La H H La H H La H H La H H La H H La H H", "substrate_atoms": 20, "positions_from_the_learned_potential_A": [[-0.0, 11.2, 7.29], [-1.98, 8.4, 7.3], [-0.0, 2.8, 10.01], [-1.98, 5.61, 9.98], [0.0, 0.0, 12.79], [1.98, 2.8, 12.79], [-0.0, 2.36, 15.38], [-1.95, 5.16, 15.85], [0.11, 10.8, 18.95], [-2.01, 8.02, 17.94], [-0.0, 5.6, 7.29], [1.98, 8.4, 7.3], [-0.0, 8.41, 10.01], [1.99, 5.61, 9.98], [0.0, 5.61, 12.79], [-1.98, 2.8, 12.79], [-0.01, 7.99, 15.4], [1.98, 5.16, 15.85], [0.11, 5.2, 18.95], [2.0, 8.01, 17.93], [0.2, 10.8, 30.87], [-1.79, 6.51, 31.1], [-1.79, 3.87, 31.11], [2.17, 7.99, 29.11], [0.18, 9.38, 29.06], [0.19, 1.0, 29.07], [0.19, 10.8, 27.06], [-1.79, 6.61, 27.06], [-1.79, 3.77, 27.06], [2.17, 7.99, 25.06], [0.19, 9.41, 25.06], [0.19, 0.98, 25.06], [0.18, 10.8, 23.02], [-1.81, 6.58, 23.1], [-1.8, 3.8, 23.09], [2.17, 8.0, 21.13], [0.17, 9.43, 21.0], [0.17, 0.96, 21.0], [0.2, 5.19, 30.87], [2.17, 6.51, 31.1], [2.18, 3.87, 31.11], [-1.79, 7.99, 29.11], [0.18, 3.78, 29.06], [0.19, 6.61, 29.07], [0.19, 5.19, 27.06], [2.17, 6.61, 27.06], [2.17, 3.77, 27.06], [-1.79, 7.99, 25.07], [0.18, 3.8, 25.06], [0.19, 6.58, 25.06], [0.18, 5.19, 23.02], [2.16, 6.58, 23.1], [2.16, 3.8, 23.1], [-1.8, 8.0, 21.14], [0.17, 3.82, 21.0], [0.17, 6.57, 21.01]], "relaxed_positions_A": [[-0.0, 11.2, 7.29], [-1.98, 8.4, 7.3], [-0.0, 2.8, 10.01], [-1.98, 5.61, 9.98], [0.0, 0.0, 12.79], [1.98, 2.8, 12.79], [0.0, 2.53, 15.39], [-1.95, 5.32, 15.95], [0.09, 10.83, 19.09], [-1.97, 8.04, 17.95], [-0.0, 5.6, 7.29], [1.98, 8.4, 7.3], [-0.0, 8.41, 10.01], [1.99, 5.61, 9.98], [0.0, 5.61, 12.79], [-1.98, 2.8, 12.79], [0.0, 8.17, 15.39], [1.98, 5.32, 15.95], [0.08, 5.23, 19.09], [2.0, 8.04, 17.96], [0.17, 10.81, 30.94], [-1.82, 6.52, 31.17], [-1.81, 3.88, 31.18], [2.15, 8.01, 29.18], [0.16, 9.39, 29.14], [0.16, 1.01, 29.14], [0.17, 10.81, 27.14], [-1.82, 6.63, 27.13], [-1.82, 3.78, 27.13], [2.15, 8.01, 25.14], [0.17, 9.43, 25.13], [0.17, 0.98, 25.13], [0.16, 10.81, 23.11], [-1.82, 6.6, 23.16], [-1.82, 3.81, 23.16], [2.14, 8.01, 21.24], [0.15, 9.43, 21.09], [0.15, 0.99, 21.09], [0.17, 5.21, 30.94], [2.15, 6.52, 31.17], [2.15, 3.88, 31.18], [-1.82, 8.01, 29.18], [0.16, 3.79, 29.14], [0.16, 6.62, 29.14], [0.17, 5.2, 27.14], [2.15, 6.63, 27.13], [2.15, 3.78, 27.13], [-1.81, 8.01, 25.14], [0.17, 3.82, 25.13], [0.17, 6.58, 25.13], [0.16, 5.21, 23.11], [2.14, 6.6, 23.16], [2.14, 3.81, 23.16], [-1.82, 8.01, 21.24], [0.15, 3.83, 21.09], [0.15, 6.59, 21.1]], "largest_force_eV_per_A": 0.059}, "notes_on_the_results": {"warnings": ["In the joined cell, through much of the slab of LaMg, some distances between neighbours have changed by about 0.4 Å beyond any strain, so it may no longer have the structure that is named."]}, "run_times": ["structure search with the learned potential PET-MAD and D3 (56 atoms): 138 s on 16 vCPUs (Intel Xeon).", "r²SCAN+rVV10 relaxation of a slab in our DFT code, 3 runs (20 to 56 atoms): 39 to 246 s each on 16 vCPUs (Intel Xeon).", "r²SCAN+rVV10 single point of a slab in our DFT code, 3 runs (20 to 56 atoms): 40 to 146 s each on 16 vCPUs (Intel Xeon)."]}